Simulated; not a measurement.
{"formula": "InAs", "space_group": "F-43m", "property": "relaxed structure and ground state", "method": {"name": "PBE", "program": "VASP 6.6.1", "in_general": "The crystal is relaxed with density functional theory in VASP, a plane-wave PAW code, using PBE, a GGA functional, with spin. DFT starts from a learned potential's guess (PET-MAD or PET-OMat) where that lies near the starting structure, and from the starting structure too where the guess goes far. A few collinear magnetic orders are tried wherever a moment survives, and the relaxation keeps the starting symmetry unless such an order lowers it. All this is at 0 K, for perfectly ordered crystals, without zero-point energy, spin–orbit coupling, a Hubbard U or long-range dispersion forces. VASP gives the energies, forces and stresses, and our own optimiser moves the atoms and the cell, with the stress corrected for the finite cutoff."}, "values": {"volume_Å3_per_atom": 29.6, "density_g_per_cm3": 5.32, "formation_energy_eV_per_atom": -0.245, "band_gap_eV": 0.0, "magnetic_order": "none"}, "structure": {"cell": {"a": 6.187}, "sites": [["In", "4a", 0, 0, 0], ["As", "4c", 0.25, 0.25, 0.25]], "relaxed_in": "PBE", "starting_structure": "a measured one from the Crystallography Open Database", "before_relaxation": {"space_group": "F-43m", "cell": {"a": 6.048}, "sites": [["In", "4a", 0, 0, 0], ["As", "4c", 0.25, 0.25, 0.25]]}}, "measured": ["Measured at an unlisted temperature: a = 6.048 Å (Iandelli, Gazzetta Chimica Italiana 71, 58, 1941; COD 1537448). Cells that old were often given in kX units, and so may be 0.2% too short. The relaxed volume is 7.0% larger."], "notes_on_the_results": {"notes": ["Relaxed InAs: space group F-43m, 2 atoms in the primitive cell, 29.60 Å³ per atom, 5.32 g/cm³", "Neighbours: In has 4 As at 2.68 Å [InAs₄ tetrahedron]. As has 4 In at 2.68 Å.", "Formation energy: −0.245 eV per atom, from tetragonal In (space group I4/mmm) and grey As (space group R-3m).", "Magnetism: no moments survive from a start with parallel spins.", "Band gap (PBE): none, or under 0.05 eV, as the valence and conduction bands touch or nearly do. The density of states at the Fermi level, averaged over about 0.1 eV, is under 0.02 per eV per atom."]}, "run_times": {"this_calculation": ["The learned potential PET-MAD, first guess at the structure, which DFT may not use (2 atoms): 10 s on 4 vCPUs (AMD EPYC).", "VASP, PBE single point (2 atoms, 5×5×5 k-mesh, spin-polarised, light settings): 12 s on 16 vCPUs (AMD EPYC).", "The learned potential PET-OMat, finite-difference Hessian to precondition DFT's relaxation, 2 runs (2 atoms): 7 to 8 s each on 4 vCPUs.", "VASP, PBE relaxation, 2 runs (2 atoms): 16 s (12×12×12 k-mesh, 1 step) and 28 s (1,024 k-points, 3 steps) on 16 vCPUs (AMD EPYC).", "VASP, PBE single point with band energies (2 atoms, 9×9×9 k-mesh, bands at 302 k-points): 22 s on 16 vCPUs (AMD EPYC).", "Together these used 22 vCPU-minutes."]}}